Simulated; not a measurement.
{"formula": "YSc2In3Se6", "space_group": "C2/m", "property": "electronic permittivity and Born charges", "method": {"name": "HSE06 perturbation theory, with the ions held, on the structure from r²SCAN+rVV10", "program": "dft", "known_error": "In our tests of HSE06 on 19 crystals without moments, the electronic permittivity was typically 2% from the measured one, and at worst 35% too low."}, "notes": ["The structure's stability wasn't tested in HSE06."], "caution": "Some of these results are doubtful; see the notes after them.", "structure": {"cell": {"a": 6.879, "b": 11.895, "c": 7.959, "beta": 106.67}, "sites": [["Y", "2a", 0, 0, 0], ["Sc", "4g", 0, 0.3332, 0], ["In", "2d", 0, 0.5, 0.5], ["In", "4h", 0, 0.1625, 0.5], ["Se", "4i", 0.2799, 0, 0.7994], ["Se", "8j", 0.2414, 0.1733, 0.2053]], "relaxed_in": "r²SCAN+rVV10", "starting_structure": "a calculated one from the Alexandria database"}, "values": {"electronic_permittivity": null, "refractive_index": null, "principal_refractive_indices": null, "birefringence": null, "reflectance_below_the_gap": null, "electronic_polarisability_Å3_per_formula_unit": null, "electronic_permittivity_tensor": null, "born_charges_e": null}, "ground_state": {"method": "r²SCAN+rVV10", "program": "dft", "energy_above_hull_meV_per_atom": 40, "magnetic_order": "none"}, "notes_on_the_results": {"notes": ["Those differ slightly, which adds to the error of any difference between the runs, and can by itself fail a check.", "The numbers that follow are only as calculated, and are too unsure to count as results. The response to a field didn't converge with the k-points of our usual mesh, and no finer one was run.", "Electronic permittivity ε∞, with the ions held: 8.36 along b, and from 8.36 to 9.97 in the plane of a and c, with a mean of 8.90. Well below the gap and above the vibrations, the mean gives a refractive index of 2.983, and the birefringence is 0.267.", "Born charges in e, as means over directions: Y +3.66 (principal values +2.56, +4.17 and +4.24), Sc +3.78 (principal values +3.08, +4.11 and +4.14), In1 +2.57 (principal values +1.94, +1.99 and +3.78), In2 +2.57 (principal values +1.95, +1.99 and +3.77), Se1 −3.15, Se2 −3.15.", "Where the gap without exact exchange is narrow or closed, as it is here, HSE06's electronic permittivity can be far off.", "The remaining notes are on the crystal's structure and ground state.", "In r²SCAN+rVV10, a gap as narrow as this crystal's is often half the real one, or less."]}, "run_times": {"this_property": ["HSE06 single point (12 atoms, 24 k-points): 20 s on 16 vCPUs (AMD EPYC).", "HSE06 DFPT permittivity and Born charges with their ground state (12 atoms, 24 k-points): 25 min on 32 vCPUs (Intel Xeon).", "r²SCAN DFPT permittivity and Born charges with their ground state (12 atoms, 24 k-points): 1.8 min on 16 vCPUs (AMD EPYC).", "r²SCAN DFPT permittivity and Born charges with their ground state (12 atoms, 84 k-points, 525-point k-mesh for the density and further k-points of its own for the field's response): 4.2 min on 16 vCPUs (AMD EPYC).", "Together these used 15 vCPU-hours."]}}